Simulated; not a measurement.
{"formula": "La2S3", "space_group": "Pnma", "property": "sound speeds, the Debye temperature, and rough estimates of the thermal conductivity", "method": {"name": "Christoffel's equation for sound, starting from the crystal as relaxed in MS2", "program": "VASP 6.6.1", "run_in": "MS2", "by_quantity": ["Debye temperature, longitudinal speed of sound, transverse speed of sound: MS2, from the elastic constants"], "in_general": "The elastic constants, from strained cells in the ground state's own method, give the speeds and the Debye temperature. Cahill's model gives the conductivity of a glass, and Slack's formula a rough one for the crystal, with no scattering calculated and the anharmonicity guessed from Poisson's ratio. In our test on 51 measured crystals, with r²SCAN's elastic constants, Slack's was typically off by a factor of 2.6, either way. The ground state's own program gives the stresses. Our own scripts fit the elastic constants to them, and apply the published formulas."}, "values": {"longitudinal_sound_speed_of_a_polycrystal_in_km/s": 4.96, "shear_sound_speed_of_a_polycrystal_in_km/s": 2.67, "Debye_mean_of_the_sound_speeds_in_km/s": 2.98, "highest_sound_speed_in_any_direction_in_km/s": 5.31, "lowest_sound_speed_in_any_direction_in_km/s": 2.35, "acoustic_impedance_of_a_polycrystal_in_MRayl": 24.8, "Debye_temperature_from_the_elastic_constants_in_K": 304, "least_lattice_thermal_conductivity_at_300_K_by_Cahill's_model_in_W/(m_K)": 0.63, "lattice_thermal_conductivity_at_300_K_by_Slack's_formula_in_W/(m_K)": 2.8}, "structure": {"cell": {"a": 7.578, "b": 4.144, "c": 15.829}, "sites": [["La", "4c", 0.1458, 0.25, 0.2047], ["La", "4c", 0.264, 0.25, 0.9557], ["S", "4c", 0.0108, 0.25, 0.3903], ["S", "4c", 0.1456, 0.25, 0.7802], ["S", "4c", 0.3714, 0.25, 0.5672]], "relaxed_in": "MS2", "starting_structure": "a measured one from the Crystallography Open Database"}, "notes_on_the_results": {"notes": ["Sound, from the elastic constants by VASP's MS2: in a polycrystal 4.96 km/s lengthwise and 2.67 in shear, from a bulk modulus of 75.2 GPa, a shear modulus of 35.7 GPa and a density of 5.00 g/cm³. Its acoustic impedance is 24.8 MRayl.", "The three waves' speeds in km/s are 4.57, 2.88 and 2.73 along a; 5.31, 2.88 and 2.69 along b; 4.77, 2.73 and 2.69 along c. Over all directions they range from 2.35 to 5.31.", "Debye temperature: 304 K, from a mean speed of 2.98 km/s, which is over the single crystal's directions and weights the slowest waves most.", "Cahill's model gives 0.63 W/(m K) at 300 K for the conductivity that its lattice would have as a glass, which is roughly the least that it could have.", "Slack's formula gives 2.8 W/(m K) at 300 K, for 20 atoms in the primitive cell and a Grüneisen parameter of 1.74, which is only guessed from Poisson's ratio, 0.30. No scattering of phonons was calculated."]}, "run_times": {"this_calculation": ["The learned potential PET-OMat, finite-difference Hessian to precondition DFT's relaxation, 7 runs (20 atoms): 9 to 10 s each on 4 vCPUs, summing to 69 s.", "VASP, MS2 relaxation in a fixed cell for the elastic constants, 7 runs (20 atoms, 48 k-points): from 8.2 min (2 steps) to 65 min (12 steps) on 16 vCPUs (AMD EPYC), summing to 2.5 h.", "Together these used 39 vCPU-hours."]}}